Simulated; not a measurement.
{"formula": "Rh2Au3Zn4", "space_group": "P-3m1", "property": "plasma frequency and Fermi velocity", "method": {"name": "r²SCAN", "program": "The DFT code and BoltzTraP2 26.3.1", "known_error": "In our tests on 28 metals, its plasma frequencies missed the measured ones by 13% in the median and were mostly too high, most of all in the magnets Fe and FeSn, at 1.7 and 2.6 times the measured."}, "notes": ["BoltzTraP2 interpolated the bands from 192 irreducible k-points. The sums over the Fermi surface are at 300 K, without spin–orbit coupling. The plasma frequency is Drude's, unscreened. All electrons are taken to have one mean free path λ, which isn't calculated. Correlations that make electrons heavier are left out."], "values": {"plasma_frequency_eV": 5.7, "rms_fermi_velocity_1e5_m_per_s": 8.83, "resistivity_times_mean_free_path_1e-16_ohm_m2": 14.2, "lowest_plasma_frequency_eV": 4.08, "highest_plasma_frequency_eV": 6.36, "resistivity_times_mean_free_path_along_best_axis_1e-16_ohm_m2": 11.8, "resistivity_times_mean_free_path_along_worst_axis_1e-16_ohm_m2": 23.4}, "structure": {"cell": {"a": 4.304, "c": 8.268}, "sites": [["Rh", "2d", "1/3", "2/3", 0.2064], ["Au", "1a", 0, 0, 0], ["Au", "2d", "1/3", "2/3", 0.5783], ["Zn", "2c", 0, 0, 0.3233], ["Zn", "2d", "1/3", "2/3", 0.891]], "relaxed_in": "r²SCAN", "starting_structure": "a calculated one from the Alexandria database"}, "ground_state": {"method": "r²SCAN", "program": "dft", "energy_above_hull_meV_per_atom": 59, "magnetic_order": "none"}, "notes_on_the_results": {"notes": ["The plasma frequency is 6.36 eV in the ab plane and 4.08 along c, with a root mean square of 5.70. On their own k-mesh, these sums have 0.24 states per eV and atom at the Fermi level.", "The resistivity times λ is 11.8 × 10⁻¹⁶ Ω m² in the ab plane and 23.4 along c, with a harmonic mean of 14.2."]}, "run_times": {"this_property": ["r²SCAN single point with band energies (9 atoms, 405 k-points, bands at 84 k-points): 11 s on 4 vCPUs (AMD EPYC).", "r²SCAN single point with band energies, 2 runs (9 atoms, 405 k-points): 17 s (bands at 192 k-points) and 29 s (bands at 320 k-points) on 16 vCPUs (Intel Xeon).", "BoltzTraP2, band interpolation and Boltzmann transport, 2 runs (9 atoms): 9 s (5 bands, 84 irreducible k-points) and 9 s (6 bands, 192 irreducible k-points) on 4 vCPUs (AMD EPYC).", "Together these used 14 vCPU-minutes."]}}